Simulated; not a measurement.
{"formula": "GaAs", "space_group": "Pa-3", "property": "orbital make-up of the electronic states", "method": {"name": "r²SCAN, with Löwdin's projections of the states", "program": "our DFT code", "known_error": "In our tests on 61 crystals, our DFT code and VASP agreed within 0.05 eV on a centre and 1 point on a share nine times in ten, but another choice of orbitals often changes a share by 10 to 60% of itself, and typically moves a centre by 0.1 eV, or by 0.3 for an early metal's d and 0.7 for a metal's p."}, "notes": ["Our DFT code projects the states on free atoms' orbitals, made orthogonal by Löwdin's method, and our own script averages over energy, so counts and shares are approximate.", "A shell's centre is the mean energy of the middle 80% of its filled states, over all its element's atoms, and its marks are the means around their 10% and 90% points. Its count includes its share of the bonds, so a formally empty shell has one too.", "Energies are from the Fermi level, and states are counted down to −17 eV. A shell may have gaps between its marks, so its centre is a mean and needn't be a level. Weight in a distant band can pull a mark far out, and the centre too.", "Densities of states are of both spins, and are converged to about 5%, except beside narrow peaks and in dips. Those at the Fermi level are averaged over about 0.1 eV, so beside a steep edge they take in its tail.", "The rest of the states lies in shells that aren't named, such as most elements' outer s, or in no orbital, as between the atoms."], "caution": "The crystal's structure or ground state is in some doubt; see the notes after the results.", "structure": {"cell": {"a": 6.961}, "sites": [["Ga", "8c", 0.1573, 0.1573, 0.1573], ["As", "8c", 0.3574, 0.3574, 0.3574]], "relaxed_in": "r²SCAN", "starting_structure": "a calculated one from the Open Quantum Materials Database"}, "values": {"filled_shells": {"Ga 4s": {"electrons_per_atom": 1.1, "centre_eV": -6.99, "lower_mark_eV": -12.2, "upper_mark_eV": -3.5}, "Ga 4p": {"electrons_per_atom": 1.8, "centre_eV": null, "lower_mark_eV": null, "upper_mark_eV": -1.4}, "As 4s": {"electrons_per_atom": 1.5, "centre_eV": -11.11, "lower_mark_eV": -13.0, "upper_mark_eV": -6.0}, "As 4p": {"electrons_per_atom": 3.6, "centre_eV": -3.33, "lower_mark_eV": -6.8, "upper_mark_eV": -1.2}}, "states_at_the_fermi_level_per_eV_per_atom": 0.002, "mean_states_per_eV_per_atom_in_ranges_from_the_fermi_level": {"−1.5 to 0 eV": 0.26, "−0.3 to 0 eV": 0.05, "0 to 0.3 eV": 0.001, "0 to 1.5 eV": 0.23}, "shares_at_the_fermi_level_percent": {"As 4p": 81, "Ga 4p": 16, "As 4s": 1, "the rest": 2}, "states_at_the_fermi_level_per_eV_per_atom_of_its_element": {"Ga 4s": 0.0, "Ga 4p": 0.001, "As 4s": 0.0, "As 4p": 0.003}}, "ground_state": {"method": "r²SCAN", "program": "our DFT code", "energy_above_hull_meV_per_atom": 164, "magnetic_order": "none"}, "notes_on_the_results": {"notes": ["Part of Ga 4p lies far down, among the s bands, which pull its lower mark down to −11.9 eV, and can pull its centre too, which comes out at −4.92 eV, so neither is given as a value.", "Within 1.5 eV of the Fermi level the density of states, per eV and atom and averaged over about 0.1 eV, is highest (0.55) at −1.25 eV. Unaveraged, it is under 0.002, as in a gap or a very light band, from about +0.00 to +0.35 eV.", "The remaining notes are on the crystal's structure and ground state.", "The crystal lies 164 meV per atom above another structure of this formula, a measured one (COD 9008845) in space group F-43m.", "The ground state's bands, in r²SCAN, touch or overlap only slightly, and that functional can close a real gap."]}, "run_times": {"this_property": ["Our DFT code, r²SCAN single point with density of states (16 atoms, 5×5×5 k-mesh, 10×10×10 k-mesh for the density of states): 19 s on 16 vCPUs (AMD EPYC)."]}}